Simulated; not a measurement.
{"formula": "Ba6Pd2Zn", "space_group": "P-31m", "property": "magnetic moments under pressure", "method": {"name": "r²SCAN, from cells of slightly less and more volume with the shape and atoms relaxed, at 0 K", "program": "dft", "known_error": "In our tests of r²SCAN on three strongly magnetic metals, the net moment's fall with pressure was within 12% of the measured one in two of them, but three times too small in YFe₂, and in 29 crystals whose d ln m/d ln V was 1 or more, another meta-GGA found no magnetic order in half, and typically differed by a factor of two in the rest."}, "caution": "The crystal's structure or ground state is in some doubt; see the notes after the results.", "values": {"log_moment_slope_with_log_volume": 0.54, "hydrostatic_bulk_modulus_GPa": 16.1}, "structure": {"cell": {"a": 8.032, "c": 7.67}, "sites": [["Ba", "6k", 0.3462, 0, 0.234], ["Pd", "2c", "1/3", "2/3", 0], ["Zn", "1b", 0, 0, 0.5]], "relaxed_in": "r²SCAN", "starting_structure": "a calculated one from the Alexandria database"}, "ground_state": {"method": "r²SCAN", "program": "dft", "energy_above_hull_meV_per_atom": 43, "magnetic_order": "ferromagnetic", "kind_of_order_is_decided_in_this_method": false}, "notes_on_the_results": {"notes": ["With 2% less and more volume (steps of 0.02 in ln V), and the shape and atoms relaxed, in the same magnetic order, the pressure changes by +0.33 and −0.31 GPa, which is a bulk modulus of 16.1 GPa. Each 1% of volume changes a by 0.32% and c by 0.37%.", "The integral of the spin density's size, which is 0.14 μB per atom, changes by −1.07% when squeezed and by +1.09% when stretched, so d ln m/d ln V is 0.54. The net moment changes by −0.007 and +0.006 μB per formula unit.", "The remaining notes are on the crystal's structure and ground state.", "The magnetic order is undecided, since a rougher run with opposed spins, which are slight within the atomic spheres, ended near or below parallel spins and wasn't followed up. DFT often gives a metal weak moments that the real one lacks, so this one's may not be real."]}, "run_times": {"this_property": ["r²SCAN relaxation in a fixed cell, 5 runs (9 atoms, 252 k-points, spin-polarised): from 39 s (3 steps) to 80 s (1 step) on 16 vCPUs, summing to 5.3 min."]}}